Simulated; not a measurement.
{"formula": "La3Pd2ZnIn3", "space_group": "P-62m", "property": "electric field gradients and quadrupole couplings", "method": {"name": "r²SCAN", "program": "our DFT code", "known_error": "In our tests on 74 crystals, 83 quadrupole couplings of various elements lay typically 10% from the measured ones, and within 25% four times in five, though small ones can be far off."}, "notes": ["The gradients are for atoms at rest. Vzz is the tensor's principal value of largest size. A coupling is the size of eQVzz/h, for the isotope's tabulated quadrupole moment Q (Stone, IAEA, INDC(NDS)-0833, 2021).", "Spin–orbit coupling is left out, which can move the gradients at and beside In. In our tests it moved some heavy elements' by next to nothing, and Bi's in Bi₂Se₃ by over half.", "The gradient at Pd is what is left of large parts that cancel. In our repeats of gradients over 0.3 × 10²¹ V/m² that passed our other checks, our DFT code's and VASP's sizes differed by over a quarter at 3 of 36 sites of Pd and 12 of 55 of Pt."], "caution": "Some of these results are doubtful; see the notes after them.", "structure": {"cell": {"a": 7.754, "c": 4.208}, "sites": [["La", "3f", 0.4183, 0, 0], ["Pd", "2d", "1/3", "2/3", 0.5], ["Zn", "1a", 0, 0, 0], ["In", "3g", 0.7562, 0, 0.5]], "relaxed_in": "r²SCAN", "starting_structure": "a guess, made by putting other elements into another crystal's structure, and relaxing or resizing it with learned potentials"}, "values": {"sites": {"La": {"Vzz_1e21_V_per_m2": -6.47, "asymmetry": 0.24, "isotope": "139La", "quadrupole_coupling_size_MHz": 32.2, "highest_NQR_line_MHz": 6.86}, "Pd": {"Vzz_1e21_V_per_m2": 15.5, "asymmetry": 0.0, "isotope": "105Pd", "quadrupole_coupling_size_MHz": 248, "highest_NQR_line_MHz": 74.3}, "Zn": {"Vzz_1e21_V_per_m2": -1.68, "asymmetry": 0.0, "isotope": "67Zn", "quadrupole_coupling_size_MHz": 4.96, "highest_NQR_line_MHz": 1.49}, "In": {"Vzz_1e21_V_per_m2": -6.91, "asymmetry": 0.58, "Vzz_axis": "at right angles to c", "isotope": "115In", "quadrupole_coupling_size_MHz": 129, "highest_NQR_line_MHz": 20.9}}}, "ground_state": {"method": "r²SCAN", "program": "our DFT code", "energy_above_hull_meV_per_atom": 4, "magnetic_order": "none"}, "notes_on_the_results": {"notes": ["By Löwdin's projections, In's p orbital along the axis of Vzz holds 0.85 electrons, and the two across it 0.80 each on average. These counts move charge from anions to cations, so they compare only between sites with like neighbours, and to about 0.03 electron. In our tests an imbalance of under 0.2 electron followed the gradient poorly.", "At La, Pd and Zn, a coarser mesh of k-points may change the gradient by up to a quarter, or by 0.04 × 10²¹ V/m² where it is small."]}, "run_times": {"this_property": ["Our DFT code, r²SCAN single point with electric field gradients (9 atoms, 2,420 k-points): 28 s on 16 vCPUs (AMD EPYC).", "Our DFT code, r²SCAN single point with electric field gradients (9 atoms, 960 k-points): 53 s on 4 vCPUs (AMD EPYC).", "Our DFT code, r²SCAN single point (9 atoms, 588 k-points): 52 s on 4 vCPUs (AMD EPYC).", "Together these used 14 vCPU-minutes."]}}